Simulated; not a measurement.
{"material": "NbNi₃ on 6H-SiC(000-1)", "family": "contacts to silicon carbide", "design": {"semiconductor": "6H-SiC", "face": "(000-1)", "contact": "NbNi3"}, "name": "NbNi₃ on 6H-SiC(000-1)", "semiconductor": "6H-SiC", "semiconductor_face": "(000-1)", "contact": "NbNi3", "contact_structure": "relaxed from COD 1522733", "contact_space_group": "Pmmn", "spin": "none, so any magnetic order is left out", "terminating_element": null, "segregated_element": null, "method": "Periodic cells of alternating semiconductor and contact, each with two interfaces and its own orientation of the contact, which takes the strain. The learned potential PET-MAD chose each cell's endings and arrangement. Our DFT code then relaxed all but the semiconductor's middle in r²SCAN (PAW, 480 eV). A barrier joins r²SCAN's Fermi level to the bulk's HSE06 band edges through the electrostatic potential in that middle, with spin–orbit coupling in the valence edge. It is the named face's, and the interface energy is the mean of that face's and the opposite one's. The interface energy is against the bulk semiconductor and the strained contact, whose strain energy is the learned potential's, at the chemical potentials given, which are in the middle of any range that is left free, and against the pure element for any added atoms. That with no reservoir has each cell at the potentials that favour it least, of those that the two crystals allow. A relaxation has settled once its forces are under 0.12 eV/Å and the next step promises under 0.03 eV, or once they are under 0.35 eV/Å and two steps have gained under 0.03 eV.", "check_against_measurements": {"summary": "This method failed its comparison with measurements on such contacts. Against 8 published barriers of cleanly laid or reacted contacts on bare 6H-SiC, it was 0.39 eV off (root mean square), and 0.18 eV too high on average. Seven more, on oxygen-covered 3C-SiC, were 0.71 eV too low. Over all 15, the difference between two contacts was 0.51 eV off, which is worse than the 0.41 eV of predicting none, and had the right sign in only 12 of 23 pairs that differ by 0.2 eV or more. Most compounds, and interface energies, are unchecked. The calculated gaps are 0.11 to 0.14 eV under the measured ones in Hara's thesis (Kyoto University). So these values are this method's, and aren't known to be a real contact's.", "properties": {}}, "notes": ["on this polar face the barrier is rough, as the potential's slope in the semiconductor's middle is followed in a straight line to the face", "every interface is clean and at 0 K; the search lets the outer 3 to 4 Å of each crystal mix, which for a reactive metal can take up most or all of the contact, as that may be only 11 Å thick", "the search is short and can miss the lowest arrangement, and the barriers have no image lowering or band bending", "the k-mesh is shifted to leave out the zone's centre, so states at a band's very edge aren't sampled; a negative barrier means that the Fermi level lies in the band, and its size is rough", "VASP supplied the band edges' small steps from the k-mesh to the true extrema, and the spin–orbit shift", "the search could add or remove outer atoms, so the element that meets the contact needn't be the one that usually ends this face"], "electron_barrier_eV": 1.09, "hole_barrier_eV": 1.82, "hse06_band_gap_eV": 2.91, "interface_energy_J_per_m2": 1.6, "interface_energy_with_no_reservoir_J_per_m2": 2.06, "values_are": "means over the cells", "cells_without_a_result": 0, "barrier_standard_error_eV": 0.14, "barrier_standard_error_is": "from these cells' scatter", "chemical_potentials_against_the_elements_eV": {"Si": -0.36, "C": -0.36, "Nb": -0.56, "Ni": -0.19}, "cells": [{"contact_face": "(011)", "contact_strains_percent": [3.9, -3.5], "area_angstrom2": 57.4, "formula": "C56Nb12Ni44Si64", "electron_barrier_eV": 1.41, "hole_barrier_eV": 1.5, "interface_energy_J_per_m2": 1.61, "rough_electron_barrier_at_the_opposite_face_eV": 1.2, "k_mesh": [4, 4, 1], "largest_force_eV_per_angstrom": 0.041, "relaxation_settled": true, "thickest_mixed_layer_angstrom": 0.8, "contact_atoms": 56, "contact_atoms_over_3.6_angstrom_from_the_semiconductors": 29, "structure_from_the_learned_potential": {"lattice_angstrom": [[6.153, 5.329, 0.0], [-7.692, 2.664, 0.0], [6.236, 1.366, 33.916]], "species": ["Ni", "Nb", "Ni", "Nb", "Nb", "Nb", "Ni", "Ni", "Ni", "Ni", "Ni", "Ni", "Si", "Ni", "Ni", "Ni", "Si", "Si", "Si", "Si", "Si", "Si", "Si", "C", "C", "C", "C", "C", "C", "C", "Si", "Si", "Si", "Si", "Si", "Si", "Si", "C", "C", "C", "C", "C", "C", "C", "Si", "Si", "Si", "Si", "Si", "Si", "Si", "C", "C", "C", "C", "C", "C", "C", "Si", "Si", "Si", "Si", "Si", "Si", "Si", "C", "C", "C", "C", "C", "C", "C", "Si", "Si", "Si", "Si", "Si", "Si", "Si", "C", "C", "C", "C", "C", "C", "C", "Si", "Si", "Si", "Si", "Si", "Si", "Si", "C", "C", "C", "C", "C", "C", "C", "Si", "Si", "Si", "Si", "Si", "Si", "Si", "C", "C", "C", "C", "C", "C", "C", "Si", "Si", "Si", "Si", "Si", "Si", "Si", "C", "C", "C", "C", "C", "C", "C", "Si", "Si", "Si", "Si", "Si", "Ni", "Si", "Si", "Ni", "Ni", "Ni", "Ni", "Ni", "Ni", "Ni", "Ni", "Ni", "Ni", "Nb", "Nb", "Nb", "Nb", "Ni", "Ni", "Ni", "Ni", "Ni", "Ni", "Ni", "Ni", "Ni", "Ni", "Ni", "Ni", "Nb", "Nb", "Nb", "Nb", "Ni", "Ni", "Ni", "Ni", "Ni", "Ni", "Ni", "Ni", "Ni", "Ni"], "cartesian_positions_angstrom": [[-0.683, 0.462, -14.632], [-2.084, 2.698, -14.711], [-4.525, 1.796, -14.5], [-5.934, 4.002, -14.362], [0.752, 4.717, -13.618], [-3.031, 6.072, -13.601], [3.207, 5.479, -13.521], [-0.59, 6.87, -13.378], [-0.104, 2.334, -12.884], [-3.95, 3.741, -12.818], [-1.546, 4.343, -12.736], [2.342, 3.13, -12.488], [-2.389, 2.037, -12.373], [5.288, 5.464, -12.249], [1.529, 6.526, -11.953], [-6.17, 3.453, -11.899], [1.521, 4.42, -10.535], [-4.589, 4.425, -10.462], [-1.556, 4.438, -10.465], [-0.015, 1.792, -10.437], [4.63, 4.44, -10.401], [-0.062, 7.097, -10.379], [-3.058, 1.813, -10.188], [3.072, 3.557, -9.839], [1.523, 6.202, -9.788], [-0.006, 3.566, -9.803], [-1.552, 6.194, -9.748], [-6.154, 3.56, -9.75], [-1.519, 0.88, -9.699], [-3.077, 3.596, -9.696], [3.068, 3.556, -7.907], [0.0, 3.555, -7.901], [-6.15, 3.554, -7.878], [-1.542, 6.212, -7.864], [1.529, 6.21, -7.873], [-3.077, 3.575, -7.834], [-1.52, 0.881, -7.831], [1.539, 2.668, -7.268], [3.071, 5.326, -7.26], [-0.001, 5.324, -7.254], [-4.617, 2.66, -7.25], [-3.088, 5.349, -7.239], [-1.532, 2.672, -7.242], [-1.523, 7.988, -7.234], [-4.615, 2.663, -5.351], [-3.081, 5.338, -5.346], [-1.533, 2.668, -5.349], [0.001, 5.326, -5.353], [0.007, -0.001, -5.344], [1.539, 2.667, -5.362], [3.074, 5.327, -5.355], [-6.15, 3.556, -4.721], [3.072, 3.555, -4.72], [-3.076, 3.555, -4.723], [-1.536, 6.216, -4.719], [-1.538, 0.887, -4.724], [0.004, 3.553, -4.72], [1.538, 6.216, -4.722], [-6.153, 3.553, -2.831], [3.077, 3.553, -2.831], [-3.077, 3.553, -2.831], [-1.538, 6.217, -2.831], [-1.538, 0.888, -2.831], [0.0, 3.553, -2.831], [1.538, 6.217, -2.831], [0.0, 1.776, -2.204], [1.538, 4.441, -2.204], [-4.615, 4.441, -2.204], [4.615, 4.441, -2.204], [-3.077, 1.776, -2.204], [-1.538, 4.441, -2.204], [0.0, 7.105, -2.204], [0.0, 1.776, -0.317], [1.538, 4.441, -0.317], [-4.615, 4.441, -0.317], [4.615, 4.441, -0.317], [-3.077, 1.776, -0.317], [-1.538, 4.441, -0.317], [0.0, 7.105, -0.317], [-4.615, 2.664, 0.307], [-3.077, 5.329, 0.307], [-1.538, 2.664, 0.307], [0.0, 5.329, 0.307], [0.0, 0.0, 0.307], [1.538, 2.664, 0.307], [3.077, 5.329, 0.307], [-4.615, 2.664, 2.2], [-3.077, 5.329, 2.2], [-1.538, 2.664, 2.2], [0.0, 5.329, 2.2], [0.0, 0.0, 2.2], [1.538, 2.664, 2.2], [3.077, 5.329, 2.2], [0.0, 1.776, 2.831], [1.538, 4.441, 2.831], [-4.615, 4.441, 2.831], [4.615, 4.441, 2.831], [-3.077, 1.776, 2.831], [-1.538, 4.441, 2.831], [0.0, 7.105, 2.831], [0.006, 1.787, 4.71], [1.542, 4.441, 4.722], [-4.61, 4.442, 4.728], [4.62, 4.421, 4.708], [-3.089, 1.784, 4.716], [-1.536, 4.428, 4.734], [-0.011, 7.106, 4.72], [-6.157, 3.561, 5.351], [3.078, 3.554, 5.344], [-3.081, 3.55, 5.391], [-1.53, 6.194, 5.355], [-1.538, 0.883, 5.272], [0.016, 3.558, 5.38], [1.52, 6.221, 5.349], [-1.543, 0.872, 7.114], [1.51, 6.219, 7.233], [-6.174, 3.569, 7.239], [-1.551, 6.162, 7.26], [3.105, 3.554, 7.246], [0.036, 3.55, 7.294], [-3.078, 3.576, 7.326], [-1.558, 7.957, 7.749], [3.064, 5.375, 7.767], [-1.504, 2.614, 7.795], [-4.66, 2.657, 7.873], [-3.089, 5.354, 7.911], [1.579, 2.673, 7.913], [0.015, 5.322, 7.983], [5.744, 5.095, 9.567], [-1.323, 2.144, 9.59], [3.31, 5.5, 9.625], [-4.902, 2.643, 9.723], [1.943, 2.725, 9.834], [-3.445, 6.006, 9.895], [0.145, 5.313, 9.97], [-2.143, 4.336, 10.74], [0.906, 0.922, 10.876], [-3.048, 2.074, 10.926], [-0.046, 3.184, 10.967], [2.098, 4.633, 11.227], [-4.411, 4.098, 11.275], [-1.443, 6.456, 11.34], [0.868, 6.943, 11.728], [4.727, 5.711, 11.858], [1.54, 2.562, 12.67], [-2.398, 3.762, 12.811], [-3.728, 6.03, 12.74], [0.037, 4.757, 12.867], [-7.034, 2.74, 13.392], [-3.265, 1.356, 13.419], [-0.756, 2.21, 13.616], [-4.638, 3.544, 13.695], [2.122, 4.362, 14.305], [-1.752, 5.707, 14.344], [0.65, 6.392, 14.588], [4.531, 5.097, 14.478], [1.306, 2.019, 15.029], [-2.564, 3.283, 15.118], [-0.151, 4.039, 15.318], [-4.0, 5.375, 15.286], [2.742, 6.192, 15.914], [-1.094, 7.524, 15.916], [-0.948, 1.691, 16.144], [-4.835, 2.997, 16.189], [1.899, 3.748, 16.861], [-1.943, 5.083, 16.838], [0.499, 5.918, 17.016], [4.371, 4.66, 16.888], [1.077, 1.385, 17.729], [-2.758, 2.702, 17.702], [-0.359, 3.389, 18.025], [-4.247, 4.665, 17.975], [-1.232, 7.074, 18.375], [2.572, 5.767, 18.36], [-1.175, 1.108, 18.714], [-5.03, 2.391, 18.732]]}, "structure_relaxed_in_r2scan": {"lattice_angstrom": [[6.153, 5.329, 0.0], [-7.692, 2.664, 0.0], [6.264, 1.359, 33.89]], "species": ["Ni", "Nb", "Ni", "Nb", "Nb", "Nb", "Ni", "Ni", "Ni", "Ni", "Ni", "Ni", "Si", "Ni", "Ni", "Ni", "Si", "Si", "Si", "Si", "Si", "Si", "Si", "C", "C", "C", "C", "C", "C", "C", "Si", "Si", "Si", "Si", "Si", "Si", "Si", "C", "C", "C", "C", "C", "C", "C", "Si", "Si", "Si", "Si", "Si", "Si", "Si", "C", "C", "C", "C", "C", "C", "C", "Si", "Si", "Si", "Si", "Si", "Si", "Si", "C", "C", "C", "C", "C", "C", "C", "Si", "Si", "Si", "Si", "Si", "Si", "Si", "C", "C", "C", "C", "C", "C", "C", "Si", "Si", "Si", "Si", "Si", "Si", "Si", "C", "C", "C", "C", "C", "C", "C", "Si", "Si", "Si", "Si", "Si", "Si", "Si", "C", "C", "C", "C", "C", "C", "C", "Si", "Si", "Si", "Si", "Si", "Si", "Si", "C", "C", "C", "C", "C", "C", "C", "Si", "Si", "Si", "Si", "Si", "Ni", "Si", "Si", "Ni", "Ni", "Ni", "Ni", "Ni", "Ni", "Ni", "Ni", "Ni", "Ni", "Nb", "Nb", "Nb", "Nb", "Ni", "Ni", "Ni", "Ni", "Ni", "Ni", "Ni", "Ni", "Ni", "Ni", "Ni", "Ni", "Nb", "Nb", "Nb", "Nb", "Ni", "Ni", "Ni", "Ni", "Ni", "Ni", "Ni", "Ni", "Ni", "Ni"], "cartesian_positions_angstrom": [[-0.706, 0.45, -14.642], [-2.121, 2.655, -14.732], [-4.576, 1.796, -14.51], [-5.973, 3.992, -14.364], [0.714, 4.697, -13.624], [-3.056, 6.054, -13.617], [3.191, 5.49, -13.556], [-0.62, 6.835, -13.385], [-0.136, 2.3, -12.856], [-3.987, 3.737, -12.867], [-1.576, 4.322, -12.75], [2.305, 3.101, -12.514], [-2.419, 2.015, -12.386], [5.253, 5.423, -12.284], [1.511, 6.475, -11.949], [-6.18, 3.435, -11.899], [1.526, 4.397, -10.528], [-4.59, 4.426, -10.467], [-1.54, 4.452, -10.474], [-0.023, 1.79, -10.431], [4.638, 4.45, -10.397], [-0.053, 7.1, -10.359], [-3.036, 1.809, -10.205], [3.086, 3.556, -9.829], [1.536, 6.198, -9.803], [-0.004, 3.565, -9.795], [-1.545, 6.2, -9.744], [-6.154, 3.567, -9.749], [-1.514, 0.88, -9.676], [-3.069, 3.593, -9.715], [3.074, 3.555, -7.904], [0.003, 3.556, -7.899], [-6.149, 3.556, -7.876], [-1.537, 6.214, -7.862], [1.534, 6.21, -7.88], [-3.072, 3.579, -7.849], [-1.516, 0.884, -7.82], [1.542, 2.668, -7.263], [3.073, 5.326, -7.255], [0.004, 5.326, -7.252], [-4.611, 2.662, -7.257], [-3.082, 5.347, -7.236], [-1.531, 2.675, -7.238], [-1.52, 7.988, -7.226], [-4.613, 2.663, -5.355], [-3.079, 5.337, -5.347], [-1.533, 2.671, -5.348], [0.004, 5.328, -5.353], [0.009, -0.001, -5.342], [1.541, 2.667, -5.36], [3.074, 5.326, -5.353], [-6.148, 3.556, -4.72], [3.075, 3.554, -4.718], [-3.076, 3.556, -4.722], [-1.534, 6.215, -4.717], [-1.537, 0.888, -4.722], [0.005, 3.554, -4.72], [1.54, 6.218, -4.721], [-6.153, 3.553, -2.831], [3.077, 3.553, -2.831], [-3.077, 3.553, -2.831], [-1.538, 6.217, -2.831], [-1.538, 0.888, -2.831], [0.0, 3.553, -2.831], [1.538, 6.217, -2.831], [0.0, 1.776, -2.204], [1.538, 4.441, -2.204], [-4.615, 4.441, -2.204], [4.615, 4.441, -2.204], [-3.077, 1.776, -2.204], [-1.538, 4.441, -2.204], [0.0, 7.105, -2.204], [0.0, 1.776, -0.317], [1.538, 4.441, -0.317], [-4.615, 4.441, -0.317], [4.615, 4.441, -0.317], [-3.077, 1.776, -0.317], [-1.538, 4.441, -0.317], [0.0, 7.105, -0.317], [-4.615, 2.664, 0.307], [-3.077, 5.329, 0.307], [-1.538, 2.664, 0.307], [0.0, 5.329, 0.307], [0.0, 0.0, 0.307], [1.538, 2.664, 0.307], [3.077, 5.329, 0.307], [-4.615, 2.664, 2.2], [-3.077, 5.329, 2.2], [-1.538, 2.664, 2.2], [0.0, 5.329, 2.2], [0.0, 0.0, 2.2], [1.538, 2.664, 2.2], [3.077, 5.329, 2.2], [0.0, 1.776, 2.831], [1.538, 4.441, 2.831], [-4.615, 4.441, 2.831], [4.615, 4.441, 2.831], [-3.077, 1.776, 2.831], [-1.538, 4.441, 2.831], [0.0, 7.105, 2.831], [0.009, 1.79, 4.713], [1.54, 4.446, 4.721], [-4.61, 4.447, 4.728], [4.62, 4.425, 4.709], [-3.088, 1.785, 4.719], [-1.536, 4.432, 4.735], [-0.009, 7.109, 4.722], [-6.155, 3.563, 5.354], [3.076, 3.561, 5.338], [-3.08, 3.552, 5.387], [-1.528, 6.199, 5.355], [-1.535, 0.884, 5.272], [0.014, 3.563, 5.376], [1.52, 6.225, 5.348], [-1.541, 0.878, 7.11], [1.511, 6.224, 7.235], [-6.169, 3.574, 7.245], [-1.551, 6.172, 7.264], [3.104, 3.559, 7.237], [0.037, 3.556, 7.29], [-3.079, 3.583, 7.318], [-1.556, 7.964, 7.766], [3.068, 5.382, 7.76], [-1.503, 2.62, 7.793], [-4.658, 2.659, 7.884], [-3.094, 5.363, 7.896], [1.581, 2.679, 7.907], [0.017, 5.327, 7.988], [5.739, 5.102, 9.581], [-1.323, 2.153, 9.58], [3.322, 5.511, 9.608], [-4.853, 2.665, 9.728], [1.922, 2.737, 9.813], [-3.464, 6.026, 9.916], [0.136, 5.291, 9.966], [-2.174, 4.314, 10.718], [0.903, 0.92, 10.888], [-3.029, 2.105, 10.945], [-0.026, 3.192, 10.953], [2.128, 4.644, 11.221], [-4.422, 4.141, 11.258], [-1.442, 6.404, 11.323], [0.87, 6.953, 11.713], [4.689, 5.656, 11.835], [1.539, 2.569, 12.687], [-2.367, 3.806, 12.808], [-3.733, 6.038, 12.752], [0.098, 4.77, 12.863], [-7.039, 2.739, 13.373], [-3.24, 1.369, 13.423], [-0.758, 2.203, 13.58], [-4.636, 3.516, 13.649], [2.14, 4.369, 14.334], [-1.746, 5.7, 14.345], [0.664, 6.412, 14.557], [4.542, 5.104, 14.458], [1.314, 2.006, 15.023], [-2.56, 3.286, 15.089], [-0.15, 4.024, 15.293], [-3.998, 5.357, 15.291], [2.752, 6.189, 15.919], [-1.088, 7.518, 15.905], [-0.946, 1.678, 16.1], [-4.833, 2.98, 16.141], [1.88, 3.732, 16.846], [-1.94, 5.052, 16.819], [0.497, 5.898, 16.978], [4.361, 4.606, 16.845], [1.071, 1.352, 17.69], [-2.767, 2.668, 17.662], [-0.374, 3.35, 17.994], [-4.256, 4.633, 17.933], [-1.234, 7.035, 18.354], [2.541, 5.722, 18.359], [-1.194, 1.059, 18.652], [-5.036, 2.365, 18.706]]}}, {"contact_face": "(001)", "contact_strains_percent": [5.2, -2.7], "area_angstrom2": 65.6, "formula": "C64Nb18Ni54Si72", "electron_barrier_eV": 0.72, "hole_barrier_eV": 2.18, "interface_energy_J_per_m2": 1.63, "rough_electron_barrier_at_the_opposite_face_eV": 1.35, "k_mesh": [6, 2, 1], "largest_force_eV_per_angstrom": 0.058, "relaxation_settled": true, "thickest_mixed_layer_angstrom": 0.0, "contact_atoms": 72, "contact_atoms_over_3.6_angstrom_from_the_semiconductors": 48, "structure_from_the_learned_potential": {"lattice_angstrom": [[4.615, 2.664, 0.0], [-6.153, 10.658, 0.0], [-0.824, 6.067, 35.45]], "species": ["Ni", "Ni", "Ni", "Ni", "Ni", "Ni", "Ni", "Ni", "Ni", "Nb", "Nb", "Nb", "Nb", "Nb", "Nb", "Ni", "Ni", "Ni", "Ni", "Ni", "Ni", "Ni", "Ni", "Ni", "Si", "Si", "Si", "Si", "Si", "Si", "Si", "Si", "C", "C", "C", "C", "C", "C", "C", "C", "Si", "Si", "Si", "Si", "Si", "Si", "Si", "Si", "C", "C", "C", "C", "C", "C", "C", "C", "Si", "Si", "Si", "Si", "Si", "Si", "Si", "Si", "C", "C", "C", "C", "C", "C", "C", "C", "Si", "Si", "Si", "Si", "Si", "Si", "Si", "Si", "C", "C", "C", "C", "C", "C", "C", "C", "Si", "Si", "Si", "Si", "Si", "Si", "Si", "Si", "C", "C", "C", "C", "C", "C", "C", "C", "Si", "Si", "Si", "Si", "Si", "Si", "Si", "Si", "C", "C", "C", "C", "C", "C", "C", "C", "Si", "Si", "Si", "Si", "Si", "Si", "Si", "Si", "C", "C", "C", "C", "C", "C", "C", "C", "Si", "Si", "Si", "Si", "Si", "Si", "Si", "Si", "C", "C", "C", "C", "C", "C", "C", "C", "Si", "Si", "Si", "Si", "Si", "Si", "Si", "Si", "Ni", "Ni", "Ni", "Ni", "Ni", "Ni", "Ni", "Ni", "Nb", "Nb", "Ni", "Nb", "Nb", "Nb", "Ni", "Ni", "Nb", "Ni", "Ni", "Ni", "Ni", "Ni", "Ni", "Ni", "Ni", "Ni", "Ni", "Ni", "Ni", "Ni", "Ni", "Ni", "Ni", "Nb", "Nb", "Nb", "Nb", "Nb", "Nb", "Ni", "Ni", "Ni", "Ni", "Ni", "Ni", "Ni", "Ni", "Ni"], "cartesian_positions_angstrom": [[0.194, 9.037, -15.295], [-2.147, 7.687, -15.278], [2.27, 5.51, -15.256], [-1.812, 12.606, -15.269], [-0.045, 4.16, -15.249], [-4.15, 11.266, -15.262], [-0.154, 1.732, -14.695], [-4.293, 8.824, -14.607], [-2.237, 5.255, -14.602], [2.19, 3.081, -14.447], [-1.994, 10.134, -14.411], [0.041, 6.592, -14.399], [-3.332, 7.003, -13.133], [-1.19, 3.457, -13.105], [-5.321, 10.627, -13.113], [-3.016, 11.952, -12.882], [1.114, 4.791, -12.876], [-0.99, 8.361, -12.776], [0.9, 2.337, -12.4], [1.256, 7.255, -12.302], [-0.818, 10.847, -12.294], [-3.15, 9.439, -12.201], [-1.13, 5.939, -12.177], [3.194, 3.656, -12.068], [-3.09, 12.392, -10.52], [1.491, 4.458, -10.512], [-3.081, 7.102, -10.438], [-1.515, 9.747, -10.383], [-4.613, 9.746, -10.376], [-1.563, 4.46, -10.374], [-0.005, 7.137, -10.369], [0.01, 1.787, -10.364], [3.05, 3.541, -9.82], [-1.552, 11.54, -9.771], [-4.614, 11.533, -9.766], [1.525, 6.213, -9.761], [-0.015, 3.567, -9.762], [-3.066, 8.872, -9.747], [-1.544, 6.235, -9.74], [0.005, 8.887, -9.717], [3.068, 3.55, -7.915], [-1.543, 11.549, -7.875], [-4.611, 11.544, -7.876], [-0.002, 3.56, -7.872], [1.538, 6.214, -7.868], [-3.072, 8.883, -7.858], [-1.536, 6.222, -7.854], [0.006, 8.887, -7.847], [4.607, 2.67, -7.265], [3.078, 5.321, -7.263], [1.539, 2.666, -7.263], [-3.076, 10.66, -7.245], [-4.616, 8.003, -7.243], [-3.071, 5.327, -7.24], [0.001, 5.331, -7.241], [-1.537, 7.996, -7.235], [-4.615, 7.998, -5.349], [-3.076, 10.66, -5.35], [-3.073, 5.328, -5.348], [-1.537, 7.995, -5.344], [-1.537, 2.661, -5.36], [0.002, 5.329, -5.348], [-0.002, 0.003, -5.362], [1.541, 2.666, -5.36], [-1.539, 11.55, -4.72], [1.537, 0.89, -4.725], [0.002, 8.884, -4.717], [-3.076, 8.883, -4.716], [1.541, 6.215, -4.719], [-1.537, 6.217, -4.715], [3.077, 3.553, -4.722], [0.0, 3.55, -4.724], [-1.538, 11.546, -2.831], [1.538, 0.888, -2.831], [0.0, 8.882, -2.831], [-3.077, 8.882, -2.831], [1.538, 6.217, -2.831], [-1.538, 6.217, -2.831], [3.077, 3.553, -2.831], [0.0, 3.553, -2.831], [-3.077, 12.434, -2.204], [0.0, 1.776, -2.204], [-1.538, 9.77, -2.204], [-4.615, 9.77, -2.204], [0.0, 7.105, -2.204], [-3.077, 7.105, -2.204], [1.538, 4.441, -2.204], [-1.538, 4.441, -2.204], [-3.077, 12.434, -0.317], [0.0, 1.776, -0.317], [-1.538, 9.77, -0.317], [-4.615, 9.77, -0.317], [0.0, 7.105, -0.317], [-3.077, 7.105, -0.317], [1.538, 4.441, -0.317], [-1.538, 4.441, -0.317], [-4.615, 7.993, 0.307], [-3.077, 10.658, 0.307], [-3.077, 5.329, 0.307], [-1.538, 7.993, 0.307], [-1.538, 2.664, 0.307], [0.0, 5.329, 0.307], [0.0, 0.0, 0.307], [1.538, 2.664, 0.307], [-4.615, 7.993, 2.2], [-3.077, 10.658, 2.2], [-3.077, 5.329, 2.2], [-1.538, 7.993, 2.2], [-1.538, 2.664, 2.2], [0.0, 5.329, 2.2], [0.0, 0.0, 2.2], [1.538, 2.664, 2.2], [-3.077, 12.434, 2.831], [0.0, 1.776, 2.831], [-1.538, 9.77, 2.831], [-4.615, 9.77, 2.831], [0.0, 7.105, 2.831], [-3.077, 7.105, 2.831], [1.538, 4.441, 2.831], [-1.538, 4.441, 2.831], [-3.071, 12.427, 4.715], [0.003, 1.772, 4.704], [-1.541, 9.769, 4.725], [-4.614, 9.76, 4.732], [0.0, 7.108, 4.704], [-3.081, 7.11, 4.724], [1.536, 4.436, 4.703], [-1.539, 4.444, 4.702], [-1.543, 11.536, 5.391], [1.546, 0.882, 5.345], [-0.009, 8.876, 5.36], [-3.068, 8.886, 5.392], [1.54, 6.216, 5.322], [-1.537, 6.228, 5.335], [3.08, 3.55, 5.328], [-0.008, 3.546, 5.328], [1.539, 6.206, 7.19], [3.068, 3.555, 7.197], [-1.525, 6.223, 7.209], [1.547, 0.894, 7.221], [-0.02, 3.544, 7.203], [-0.004, 8.865, 7.245], [-3.059, 8.89, 7.296], [-1.546, 11.532, 7.3], [-3.058, 5.318, 7.792], [-0.004, 5.327, 7.79], [1.532, 2.666, 7.8], [-0.002, 0.016, 7.822], [-4.595, 7.977, 7.869], [3.058, 5.318, 7.852], [-1.523, 7.97, 7.957], [-3.105, 10.675, 7.977], [-2.96, 5.521, 9.631], [1.447, 3.021, 9.642], [0.233, 5.108, 9.64], [0.169, 0.108, 9.666], [-4.317, 7.787, 9.708], [2.69, 5.136, 9.742], [-3.457, 10.663, 9.929], [-1.668, 7.774, 9.929], [1.245, 6.59, 11.085], [3.2, 3.212, 11.112], [-1.229, 10.059, 11.138], [-1.253, 5.463, 11.181], [0.932, 1.652, 11.23], [-3.201, 8.874, 11.306], [1.039, 4.23, 11.911], [-3.099, 11.329, 12.043], [-5.416, 9.811, 12.001], [-3.517, 6.457, 12.018], [-1.046, 7.755, 12.073], [-1.123, 2.985, 12.11], [0.048, 5.995, 13.463], [2.076, 2.485, 13.474], [-0.219, 1.082, 13.472], [-2.309, 4.714, 13.474], [-2.063, 9.55, 13.57], [-4.337, 8.222, 13.65], [2.278, 4.942, 14.241], [-4.282, 10.647, 14.257], [-1.887, 12.008, 14.259], [-2.214, 7.071, 14.259], [0.154, 8.457, 14.261], [-0.121, 3.556, 14.293], [-3.177, 8.901, 15.743], [0.935, 1.796, 15.686], [-1.109, 5.357, 15.686], [-0.891, 10.22, 15.745], [3.221, 3.117, 15.684], [1.17, 6.67, 15.679], [-1.011, 7.78, 16.382], [-3.067, 11.333, 16.38], [1.062, 4.238, 16.375], [-3.312, 6.443, 16.525], [-5.376, 10.007, 16.539], [-1.256, 2.903, 16.533], [-2.027, 9.567, 17.943], [2.065, 2.45, 17.904], [0.035, 6.011, 17.902], [-4.335, 8.232, 18.06], [-0.247, 1.121, 18.049], [-2.274, 4.676, 18.047], [-2.172, 7.105, 18.718], [-4.248, 10.648, 18.749], [-0.137, 3.55, 18.743], [0.204, 8.477, 18.725], [-1.88, 12.016, 18.752], [2.224, 4.912, 18.743]]}, "structure_relaxed_in_r2scan": {"lattice_angstrom": [[4.615, 2.664, 0.0], [-6.153, 10.658, 0.0], [-0.781, 6.084, 35.441]], "species": ["Ni", "Ni", "Ni", "Ni", "Ni", "Ni", "Ni", "Ni", "Ni", "Nb", "Nb", "Nb", "Nb", "Nb", "Nb", "Ni", "Ni", "Ni", "Ni", "Ni", "Ni", "Ni", "Ni", "Ni", "Si", "Si", "Si", "Si", "Si", "Si", "Si", "Si", "C", "C", "C", "C", "C", "C", "C", "C", "Si", "Si", "Si", "Si", "Si", "Si", "Si", "Si", "C", "C", "C", "C", "C", "C", "C", "C", "Si", "Si", "Si", "Si", "Si", "Si", "Si", "Si", "C", "C", "C", "C", "C", "C", "C", "C", "Si", "Si", "Si", "Si", "Si", "Si", "Si", "Si", "C", "C", "C", "C", "C", "C", "C", "C", "Si", "Si", "Si", "Si", "Si", "Si", "Si", "Si", "C", "C", "C", "C", "C", "C", "C", "C", "Si", "Si", "Si", "Si", "Si", "Si", "Si", "Si", "C", "C", "C", "C", "C", "C", "C", "C", "Si", "Si", "Si", "Si", "Si", "Si", "Si", "Si", "C", "C", "C", "C", "C", "C", "C", "C", "Si", "Si", "Si", "Si", "Si", "Si", "Si", "Si", "C", "C", "C", "C", "C", "C", "C", "C", "Si", "Si", "Si", "Si", "Si", "Si", "Si", "Si", "Ni", "Ni", "Ni", "Ni", "Ni", "Ni", "Ni", "Ni", "Nb", "Nb", "Ni", "Nb", "Nb", "Nb", "Ni", "Ni", "Nb", "Ni", "Ni", "Ni", "Ni", "Ni", "Ni", "Ni", "Ni", "Ni", "Ni", "Ni", "Ni", "Ni", "Ni", "Ni", "Ni", "Nb", "Nb", "Nb", "Nb", "Nb", "Nb", "Ni", "Ni", "Ni", "Ni", "Ni", "Ni", "Ni", "Ni", "Ni"], "cartesian_positions_angstrom": [[0.127, 8.993, -15.326], [-2.19, 7.656, -15.306], [2.241, 5.477, -15.261], [-1.841, 12.589, -15.283], [-0.058, 4.12, -15.247], [-4.182, 11.265, -15.269], [-0.183, 1.707, -14.694], [-4.332, 8.794, -14.655], [-2.279, 5.224, -14.646], [2.19, 3.069, -14.476], [-2.044, 10.11, -14.458], [-0.003, 6.55, -14.442], [-3.39, 6.961, -13.156], [-1.211, 3.472, -13.104], [-5.308, 10.594, -13.114], [-3.043, 11.937, -12.882], [1.096, 4.766, -12.877], [-1.018, 8.337, -12.931], [0.899, 2.332, -12.417], [1.189, 7.234, -12.361], [-0.861, 10.792, -12.358], [-3.166, 9.399, -12.243], [-1.167, 5.935, -12.222], [3.211, 3.659, -12.124], [-3.075, 12.405, -10.506], [1.509, 4.465, -10.499], [-3.076, 7.107, -10.461], [-1.514, 9.761, -10.386], [-4.594, 9.747, -10.38], [-1.551, 4.475, -10.376], [0.005, 7.134, -10.376], [0.017, 1.791, -10.376], [3.062, 3.548, -9.812], [-1.542, 11.554, -9.76], [-4.603, 11.536, -9.768], [1.542, 6.214, -9.753], [-0.006, 3.574, -9.764], [-3.053, 8.873, -9.734], [-1.536, 6.245, -9.729], [0.008, 8.889, -9.726], [3.073, 3.553, -7.906], [-1.536, 11.553, -7.87], [-4.605, 11.546, -7.875], [0.004, 3.565, -7.872], [1.544, 6.218, -7.865], [-3.063, 8.885, -7.856], [-1.531, 6.23, -7.853], [0.007, 8.888, -7.854], [4.615, 2.675, -7.258], [3.084, 5.326, -7.257], [1.543, 2.669, -7.258], [-3.071, 10.664, -7.238], [-4.61, 8.004, -7.238], [-3.068, 5.332, -7.236], [0.006, 5.335, -7.234], [-1.53, 8.0, -7.222], [-4.612, 7.999, -5.348], [-3.074, 10.662, -5.349], [-3.072, 5.331, -5.346], [-1.534, 7.997, -5.34], [-1.534, 2.663, -5.358], [0.004, 5.331, -5.346], [0.0, 0.005, -5.358], [1.542, 2.668, -5.358], [-1.536, 11.552, -4.717], [1.539, 0.892, -4.72], [0.004, 8.886, -4.713], [-3.074, 8.886, -4.712], [1.544, 6.217, -4.716], [-1.534, 6.219, -4.712], [3.078, 3.554, -4.72], [0.003, 3.552, -4.72], [-1.538, 11.546, -2.831], [1.538, 0.888, -2.831], [0.0, 8.882, -2.831], [-3.077, 8.882, -2.831], [1.538, 6.217, -2.831], [-1.538, 6.217, -2.831], [3.077, 3.553, -2.831], [0.0, 3.553, -2.831], [-3.077, 12.434, -2.204], [0.0, 1.776, -2.204], [-1.538, 9.77, -2.204], [-4.615, 9.77, -2.204], [0.0, 7.105, -2.204], [-3.077, 7.105, -2.204], [1.538, 4.441, -2.204], [-1.538, 4.441, -2.204], [-3.077, 12.434, -0.317], [0.0, 1.776, -0.317], [-1.538, 9.77, -0.317], [-4.615, 9.77, -0.317], [0.0, 7.105, -0.317], [-3.077, 7.105, -0.317], [1.538, 4.441, -0.317], [-1.538, 4.441, -0.317], [-4.615, 7.993, 0.307], [-3.077, 10.658, 0.307], [-3.077, 5.329, 0.307], [-1.538, 7.993, 0.307], [-1.538, 2.664, 0.307], [0.0, 5.329, 0.307], [0.0, 0.0, 0.307], [1.538, 2.664, 0.307], [-4.615, 7.993, 2.2], [-3.077, 10.658, 2.2], [-3.077, 5.329, 2.2], [-1.538, 7.993, 2.2], [-1.538, 2.664, 2.2], [0.0, 5.329, 2.2], [0.0, 0.0, 2.2], [1.538, 2.664, 2.2], [-3.077, 12.434, 2.831], [0.0, 1.776, 2.831], [-1.538, 9.77, 2.831], [-4.615, 9.77, 2.831], [0.0, 7.105, 2.831], [-3.077, 7.105, 2.831], [1.538, 4.441, 2.831], [-1.538, 4.441, 2.831], [-3.072, 12.433, 4.716], [0.002, 1.776, 4.706], [-1.541, 9.773, 4.729], [-4.615, 9.767, 4.736], [-0.002, 7.113, 4.712], [-3.082, 7.112, 4.733], [1.535, 4.442, 4.706], [-1.54, 4.448, 4.705], [-1.546, 11.541, 5.384], [1.546, 0.888, 5.341], [-0.012, 8.882, 5.372], [-3.068, 8.891, 5.39], [1.54, 6.222, 5.322], [-1.538, 6.231, 5.338], [3.078, 3.557, 5.323], [-0.011, 3.55, 5.324], [1.534, 6.211, 7.194], [3.061, 3.564, 7.196], [-1.527, 6.228, 7.218], [1.545, 0.904, 7.222], [-0.024, 3.548, 7.2], [-0.01, 8.875, 7.273], [-3.062, 8.895, 7.3], [-1.552, 11.544, 7.296], [-3.061, 5.328, 7.802], [-0.005, 5.329, 7.785], [1.526, 2.675, 7.79], [-0.002, 0.027, 7.812], [-4.599, 7.998, 7.874], [3.052, 5.324, 7.854], [-1.533, 7.969, 7.977], [-3.11, 10.682, 7.983], [-2.969, 5.48, 9.634], [1.429, 3.016, 9.641], [0.228, 5.087, 9.638], [0.146, 0.077, 9.646], [-4.45, 7.974, 9.732], [2.662, 5.112, 9.721], [-3.416, 10.636, 9.929], [-1.724, 7.732, 9.934], [1.281, 6.535, 11.074], [3.188, 3.234, 11.087], [-1.316, 9.962, 11.068], [-1.264, 5.487, 11.153], [0.966, 1.572, 11.179], [-3.218, 8.832, 11.348], [1.095, 4.233, 11.941], [-3.126, 11.267, 12.051], [-5.501, 9.685, 11.887], [-3.643, 6.415, 11.915], [-1.091, 7.732, 12.075], [-1.02, 3.018, 12.051], [0.065, 5.993, 13.475], [2.096, 2.467, 13.482], [-0.196, 1.05, 13.403], [-2.3, 4.716, 13.405], [-2.046, 9.538, 13.584], [-4.325, 8.211, 13.643], [2.32, 4.946, 14.21], [-4.297, 10.626, 14.236], [-1.874, 11.986, 14.24], [-2.228, 7.038, 14.242], [0.154, 8.445, 14.243], [-0.092, 3.554, 14.274], [-3.174, 8.887, 15.742], [0.933, 1.776, 15.67], [-1.103, 5.342, 15.672], [-0.872, 10.21, 15.739], [3.24, 3.11, 15.659], [1.196, 6.67, 15.662], [-1.001, 7.773, 16.356], [-3.056, 11.318, 16.344], [1.084, 4.234, 16.34], [-3.299, 6.431, 16.506], [-5.369, 9.994, 16.508], [-1.241, 2.897, 16.496], [-2.016, 9.558, 17.933], [2.069, 2.435, 17.874], [0.055, 6.006, 17.88], [-4.321, 8.22, 18.049], [-0.247, 1.104, 18.006], [-2.261, 4.671, 18.022], [-2.142, 7.106, 18.695], [-4.234, 10.636, 18.706], [-0.121, 3.549, 18.696], [0.203, 8.464, 18.697], [-1.882, 11.993, 18.712], [2.223, 4.899, 18.7]]}}, {"contact_face": "(100)", "contact_strains_percent": [5.2, 2.3], "area_angstrom2": 49.2, "formula": "C54Nb14Ni42Si60", "electron_barrier_eV": 1.16, "hole_barrier_eV": 1.75, "interface_energy_J_per_m2": 1.48, "rough_electron_barrier_at_the_opposite_face_eV": 1.3, "k_mesh": [6, 4, 1], "largest_force_eV_per_angstrom": 0.101, "relaxation_settled": true, "thickest_mixed_layer_angstrom": 0.2, "contact_atoms": 56, "contact_atoms_over_3.6_angstrom_from_the_semiconductors": 36, "structure_from_the_learned_potential": {"lattice_angstrom": [[4.615, 2.664, 0.0], [-4.615, 7.993, 0.0], [-0.197, 4.417, 38.903]], "species": ["Nb", "Nb", "Ni", "Ni", "Ni", "Ni", "Ni", "Ni", "Ni", "Si", "Nb", "Nb", "Ni", "Ni", "Ni", "Ni", "Si", "Si", "Si", "Si", "Si", "Si", "C", "C", "C", "C", "C", "C", "Si", "Si", "Si", "Si", "Si", "Si", "C", "C", "C", "C", "C", "C", "Si", "Si", "Si", "Si", "Si", "Si", "C", "C", "C", "C", "C", "C", "Si", "Si", "Si", "Si", "Si", "Si", "C", "C", "C", "C", "C", "C", "Si", "Si", "Si", "Si", "Si", "Si", "C", "C", "C", "C", "C", "C", "Si", "Si", "Si", "Si", "Si", "Si", "C", "C", "C", "C", "C", "C", "Si", "Si", "Si", "Si", "Si", "Si", "C", "C", "C", "C", "C", "C", "Si", "Si", "Si", "Si", "Si", "Si", "C", "C", "C", "C", "C", "C", "Si", "Si", "Si", "Si", "Si", "Si", "C", "C", "C", "C", "C", "C", "Ni", "Si", "Si", "Si", "Si", "Si", "Ni", "Ni", "Ni", "Ni", "Ni", "Nb", "Nb", "Ni", "Ni", "Ni", "Ni", "Ni", "Ni", "Ni", "Nb", "Nb", "Ni", "Ni", "Ni", "Ni", "Ni", "Ni", "Nb", "Nb", "Ni", "Ni", "Ni", "Ni", "Ni", "Ni", "Nb", "Nb", "Ni", "Ni", "Ni", "Ni", "Ni", "Ni", "Nb", "Nb"], "cartesian_positions_angstrom": [[-2.468, 8.619, -14.679], [-0.294, 4.572, -14.63], [2.154, 5.748, -14.651], [2.037, 3.164, -14.657], [-0.184, 1.879, -14.623], [-0.238, 7.178, -14.579], [-0.148, 9.823, -14.577], [-2.533, 5.869, -14.562], [1.379, 4.42, -12.688], [-3.258, 7.073, -12.651], [1.376, 6.878, -12.591], [3.522, 3.2, -12.589], [1.306, 1.765, -12.559], [-0.875, 3.158, -12.521], [-0.919, 8.472, -12.503], [-1.058, 5.83, -12.457], [1.535, 4.45, -10.481], [-1.48, 4.468, -10.439], [0.055, 1.812, -10.432], [-1.557, 9.667, -10.416], [-0.099, 7.16, -10.396], [-3.119, 7.084, -10.292], [3.094, 3.534, -9.878], [1.526, 6.257, -9.869], [0.024, 3.571, -9.755], [-1.559, 6.219, -9.714], [-3.087, 8.865, -9.71], [-0.026, 8.88, -9.668], [3.088, 3.543, -7.928], [1.535, 6.235, -7.923], [0.011, 3.561, -7.881], [1.537, 0.886, -7.838], [-1.54, 6.217, -7.837], [-0.011, 8.88, -7.814], [3.072, 5.327, -7.3], [1.55, 2.674, -7.263], [0.014, 5.336, -7.261], [1.539, 7.987, -7.235], [4.606, 2.673, -7.235], [-1.547, 7.988, -7.212], [-3.073, 5.322, -5.344], [-1.541, 7.992, -5.33], [-1.539, 2.664, -5.376], [0.008, 5.331, -5.358], [-0.006, 0.007, -5.344], [1.544, 2.671, -5.359], [0.003, 8.884, -4.715], [1.536, 0.894, -4.717], [1.543, 6.213, -4.721], [-1.535, 6.212, -4.716], [3.074, 3.56, -4.721], [-0.001, 3.552, -4.733], [0.0, 8.882, -2.831], [1.538, 0.888, -2.831], [1.538, 6.217, -2.831], [-1.538, 6.217, -2.831], [3.077, 3.553, -2.831], [0.0, 3.553, -2.831], [-1.538, 9.77, -2.204], [0.0, 1.776, -2.204], [0.0, 7.105, -2.204], [-3.077, 7.105, -2.204], [1.538, 4.441, -2.204], [-1.538, 4.441, -2.204], [-1.538, 9.77, -0.317], [0.0, 1.776, -0.317], [0.0, 7.105, -0.317], [-3.077, 7.105, -0.317], [1.538, 4.441, -0.317], [-1.538, 4.441, -0.317], [-3.077, 5.329, 0.307], [-1.538, 7.993, 0.307], [-1.538, 2.664, 0.307], [0.0, 5.329, 0.307], [0.0, 0.0, 0.307], [1.538, 2.664, 0.307], [-3.077, 5.329, 2.2], [-1.538, 7.993, 2.2], [-1.538, 2.664, 2.2], [0.0, 5.329, 2.2], [0.0, 0.0, 2.2], [1.538, 2.664, 2.2], [-1.538, 9.77, 2.831], [0.0, 1.776, 2.831], [0.0, 7.105, 2.831], [-3.077, 7.105, 2.831], [1.538, 4.441, 2.831], [-1.538, 4.441, 2.831], [-1.538, 9.766, 4.716], [-0.0, 1.776, 4.717], [-0.001, 7.103, 4.72], [-3.074, 7.102, 4.717], [1.537, 4.44, 4.718], [-1.54, 4.439, 4.72], [0.004, 8.88, 5.345], [1.537, 0.884, 5.341], [1.536, 6.215, 5.355], [-1.536, 6.211, 5.356], [3.077, 3.551, 5.341], [-0.002, 3.555, 5.351], [3.077, 3.544, 7.222], [0.001, 8.881, 7.228], [1.535, 0.882, 7.227], [0.0, 3.557, 7.237], [1.534, 6.212, 7.243], [-1.533, 6.211, 7.246], [-1.53, 7.99, 7.838], [1.535, 2.664, 7.834], [3.076, 5.321, 7.859], [-0.006, 10.652, 7.867], [1.535, 7.987, 7.878], [0.005, 5.329, 7.912], [1.534, 2.625, 9.712], [-1.556, 8.006, 9.717], [3.078, 5.305, 9.737], [1.534, 7.991, 9.768], [0.01, 0.005, 9.772], [0.005, 5.329, 9.826], [-3.08, 8.876, 10.318], [0.004, 3.519, 10.367], [3.046, 3.537, 10.371], [-1.555, 6.238, 10.375], [-0.006, 8.878, 10.403], [1.577, 6.214, 10.448], [-2.398, 8.889, 12.124], [-1.837, 6.458, 12.224], [-0.073, 3.392, 12.228], [2.838, 3.357, 12.238], [2.049, 6.325, 12.302], [-0.107, 8.967, 12.31], [-1.242, 2.212, 13.822], [1.235, 3.59, 13.952], [-1.096, 7.636, 13.966], [3.467, 2.183, 13.988], [-3.378, 6.254, 14.03], [1.034, 0.918, 14.123], [-1.115, 4.898, 14.152], [1.053, 6.358, 14.194], [-0.329, 3.426, 16.033], [1.937, 2.292, 16.051], [-0.522, 0.934, 16.057], [-2.64, 7.558, 16.062], [-0.408, 6.376, 16.119], [-2.746, 4.989, 16.13], [1.853, 4.996, 16.144], [-0.396, 8.98, 16.167], [-1.187, 7.542, 18.163], [1.138, 3.521, 18.125], [-3.398, 6.259, 18.162], [-1.108, 2.23, 18.132], [1.093, 6.359, 18.148], [3.401, 2.338, 18.15], [-1.107, 4.846, 18.129], [1.167, 0.87, 18.133], [-0.388, 6.301, 20.177], [1.921, 2.304, 20.192], [-2.734, 4.944, 20.18], [-0.439, 0.943, 20.19], [-2.66, 7.519, 20.2], [-0.34, 3.508, 20.181], [-0.426, 8.98, 20.202], [1.888, 4.976, 20.187], [-1.169, 7.526, 22.23], [1.143, 3.548, 22.245], [-3.436, 6.23, 22.226], [-1.074, 2.246, 22.239], [1.092, 6.341, 22.205], [3.387, 2.364, 22.256], [-1.121, 4.867, 22.235], [1.176, 0.873, 22.245]]}, "structure_relaxed_in_r2scan": {"lattice_angstrom": [[4.615, 2.664, 0.0], [-4.615, 7.993, 0.0], [-0.176, 4.423, 38.935]], "species": ["Nb", "Nb", "Ni", "Ni", "Ni", "Ni", "Ni", "Ni", "Ni", "Si", "Nb", "Nb", "Ni", "Ni", "Ni", "Ni", "Si", "Si", "Si", "Si", "Si", "Si", "C", "C", "C", "C", "C", "C", "Si", "Si", "Si", "Si", "Si", "Si", "C", "C", "C", "C", "C", "C", "Si", "Si", "Si", "Si", "Si", "Si", "C", "C", "C", "C", "C", "C", "Si", "Si", "Si", "Si", "Si", "Si", "C", "C", "C", "C", "C", "C", "Si", "Si", "Si", "Si", "Si", "Si", "C", "C", "C", "C", "C", "C", "Si", "Si", "Si", "Si", "Si", "Si", "C", "C", "C", "C", "C", "C", "Si", "Si", "Si", "Si", "Si", "Si", "C", "C", "C", "C", "C", "C", "Si", "Si", "Si", "Si", "Si", "Si", "C", "C", "C", "C", "C", "C", "Si", "Si", "Si", "Si", "Si", "Si", "C", "C", "C", "C", "C", "C", "Ni", "Si", "Si", "Si", "Si", "Si", "Ni", "Ni", "Ni", "Ni", "Ni", "Nb", "Nb", "Ni", "Ni", "Ni", "Ni", "Ni", "Ni", "Ni", "Nb", "Nb", "Ni", "Ni", "Ni", "Ni", "Ni", "Ni", "Nb", "Nb", "Ni", "Ni", "Ni", "Ni", "Ni", "Ni", "Nb", "Nb", "Ni", "Ni", "Ni", "Ni", "Ni", "Ni", "Nb", "Nb"], "cartesian_positions_angstrom": [[-2.473, 8.621, -14.717], [-0.322, 4.587, -14.663], [2.107, 5.775, -14.686], [2.019, 3.173, -14.663], [-0.228, 1.877, -14.653], [-0.254, 7.185, -14.608], [-0.182, 9.842, -14.583], [-2.575, 5.873, -14.571], [1.325, 4.415, -12.687], [-3.298, 7.092, -12.651], [1.351, 6.885, -12.626], [3.476, 3.199, -12.593], [1.23, 1.739, -12.612], [-0.938, 3.16, -12.598], [-0.926, 8.47, -12.493], [-1.098, 5.819, -12.49], [1.556, 4.456, -10.473], [-1.464, 4.469, -10.452], [0.08, 1.807, -10.459], [-1.542, 9.646, -10.419], [-0.1, 7.152, -10.399], [-3.106, 7.079, -10.297], [3.113, 3.529, -9.879], [1.544, 6.259, -9.861], [0.04, 3.567, -9.758], [-1.552, 6.212, -9.695], [-3.073, 8.856, -9.698], [-0.006, 8.872, -9.654], [3.099, 3.54, -7.932], [1.544, 6.239, -7.92], [0.021, 3.559, -7.887], [1.547, 0.884, -7.838], [-1.531, 6.215, -7.831], [0.001, 8.877, -7.809], [3.082, 5.327, -7.299], [1.559, 2.671, -7.257], [0.022, 5.334, -7.252], [1.549, 7.986, -7.221], [4.615, 2.671, -7.227], [-1.536, 7.989, -7.201], [-3.07, 5.322, -5.339], [-1.538, 7.991, -5.329], [-1.537, 2.662, -5.378], [0.013, 5.33, -5.357], [-0.002, 0.007, -5.343], [1.548, 2.67, -5.36], [0.005, 8.883, -4.711], [1.539, 0.894, -4.713], [1.547, 6.212, -4.717], [-1.53, 6.212, -4.711], [3.078, 3.558, -4.718], [0.001, 3.55, -4.731], [0.0, 8.882, -2.831], [1.538, 0.888, -2.831], [1.538, 6.217, -2.831], [-1.538, 6.217, -2.831], [3.077, 3.553, -2.831], [0.0, 3.553, -2.831], [-1.538, 9.77, -2.204], [0.0, 1.776, -2.204], [0.0, 7.105, -2.204], [-3.077, 7.105, -2.204], [1.538, 4.441, -2.204], [-1.538, 4.441, -2.204], [-1.538, 9.77, -0.317], [0.0, 1.776, -0.317], [0.0, 7.105, -0.317], [-3.077, 7.105, -0.317], [1.538, 4.441, -0.317], [-1.538, 4.441, -0.317], [-3.077, 5.329, 0.307], [-1.538, 7.993, 0.307], [-1.538, 2.664, 0.307], [0.0, 5.329, 0.307], [0.0, 0.0, 0.307], [1.538, 2.664, 0.307], [-3.077, 5.329, 2.2], [-1.538, 7.993, 2.2], [-1.538, 2.664, 2.2], [0.0, 5.329, 2.2], [0.0, 0.0, 2.2], [1.538, 2.664, 2.2], [-1.538, 9.77, 2.831], [0.0, 1.776, 2.831], [0.0, 7.105, 2.831], [-3.077, 7.105, 2.831], [1.538, 4.441, 2.831], [-1.538, 4.441, 2.831], [-1.539, 9.765, 4.718], [-0.002, 1.775, 4.719], [-0.005, 7.1, 4.722], [-3.077, 7.1, 4.72], [1.535, 4.438, 4.72], [-1.544, 4.436, 4.722], [0.002, 8.876, 5.345], [1.535, 0.883, 5.341], [1.531, 6.212, 5.354], [-1.542, 6.207, 5.358], [3.075, 3.549, 5.339], [-0.006, 3.555, 5.349], [3.071, 3.541, 7.224], [-0.003, 8.874, 7.233], [1.53, 0.879, 7.229], [-0.006, 3.554, 7.24], [1.529, 6.208, 7.246], [-1.538, 6.207, 7.254], [-1.536, 7.987, 7.84], [1.529, 2.661, 7.83], [3.069, 5.318, 7.852], [-0.012, 10.646, 7.859], [1.53, 7.979, 7.884], [0.001, 5.326, 7.91], [1.526, 2.623, 9.716], [-1.567, 7.996, 9.728], [3.072, 5.297, 9.734], [1.533, 7.982, 9.786], [0.002, -0.006, 9.768], [-0.004, 5.319, 9.834], [-3.094, 8.872, 10.31], [-0.008, 3.509, 10.36], [3.042, 3.527, 10.357], [-1.562, 6.23, 10.381], [-0.012, 8.872, 10.409], [1.574, 6.196, 10.47], [-2.352, 8.865, 12.096], [-1.81, 6.492, 12.226], [-0.073, 3.442, 12.217], [2.84, 3.354, 12.216], [2.047, 6.22, 12.318], [-0.104, 9.005, 12.313], [-1.2, 2.21, 13.79], [1.258, 3.613, 13.911], [-1.089, 7.661, 13.97], [3.51, 2.214, 13.969], [-3.359, 6.284, 14.003], [1.062, 0.942, 14.059], [-1.124, 4.926, 14.143], [1.052, 6.384, 14.189], [-0.331, 3.478, 16.04], [1.93, 2.296, 16.032], [-0.468, 0.95, 16.035], [-2.656, 7.589, 16.051], [-0.418, 6.367, 16.121], [-2.74, 5.008, 16.128], [1.872, 4.998, 16.119], [-0.398, 8.989, 16.162], [-1.179, 7.564, 18.163], [1.154, 3.545, 18.122], [-3.407, 6.273, 18.161], [-1.118, 2.24, 18.124], [1.104, 6.348, 18.142], [3.412, 2.343, 18.137], [-1.104, 4.849, 18.136], [1.175, 0.887, 18.131], [-0.388, 6.3, 20.18], [1.932, 2.312, 20.186], [-2.726, 4.949, 20.18], [-0.432, 0.945, 20.181], [-2.646, 7.514, 20.203], [-0.328, 3.503, 20.181], [-0.417, 8.985, 20.204], [1.89, 4.982, 20.186], [-1.162, 7.549, 22.235], [1.151, 3.56, 22.249], [-3.439, 6.238, 22.232], [-1.085, 2.256, 22.23], [1.095, 6.345, 22.21], [3.397, 2.361, 22.254], [-1.123, 4.868, 22.239], [1.173, 0.888, 22.234]]}}, {"contact_face": "(101)", "contact_strains_percent": [5.2, -0.3], "area_angstrom2": 32.8, "formula": "C32Nb8Ni28Si36", "electron_barrier_eV": 1.06, "hole_barrier_eV": 1.85, "interface_energy_J_per_m2": 1.68, "rough_electron_barrier_at_the_opposite_face_eV": 1.26, "k_mesh": [6, 4, 1], "largest_force_eV_per_angstrom": 0.05, "relaxation_settled": true, "thickest_mixed_layer_angstrom": 0.0, "contact_atoms": 36, "contact_atoms_over_3.6_angstrom_from_the_semiconductors": 22, "structure_from_the_learned_potential": {"lattice_angstrom": [[4.615, 2.664, 0.0], [-3.077, 5.329, 0.0], [0.031, -1.212, 35.348]], "species": ["Ni", "Ni", "Nb", "Ni", "Nb", "Ni", "Ni", "Ni", "Ni", "Ni", "Si", "Si", "Si", "Si", "C", "C", "C", "C", "Si", "Si", "Si", "Si", "C", "C", "C", "C", "Si", "Si", "Si", "Si", "C", "C", "C", "C", "Si", "Si", "Si", "Si", "C", "C", "C", "C", "Si", "Si", "Si", "Si", "C", "C", "C", "C", "Si", "Si", "Si", "Si", "C", "C", "C", "C", "Si", "Si", "Si", "Si", "C", "C", "C", "C", "Si", "Si", "Si", "Si", "C", "C", "C", "C", "Si", "Si", "Si", "Si", "Ni", "Ni", "Ni", "Ni", "Nb", "Ni", "Ni", "Nb", "Ni", "Ni", "Ni", "Ni", "Nb", "Ni", "Ni", "Nb", "Ni", "Ni", "Ni", "Ni", "Nb", "Ni", "Ni", "Nb", "Ni", "Ni"], "cartesian_positions_angstrom": [[-0.818, 5.289, -14.95], [1.476, 6.622, -14.872], [-1.012, 2.852, -13.97], [1.316, 4.325, -13.87], [2.574, 1.993, -13.431], [0.329, 0.618, -13.41], [-0.701, 4.913, -12.509], [1.638, 6.226, -12.203], [0.623, 2.872, -12.077], [3.042, 3.981, -11.952], [3.028, 1.77, -10.521], [-1.523, 4.449, -10.435], [1.492, 4.466, -10.379], [0.016, 1.74, -10.272], [1.512, 6.248, -9.81], [3.05, 3.539, -9.768], [-0.01, 3.547, -9.733], [-1.526, 6.194, -9.735], [1.532, 6.231, -7.895], [3.067, 3.552, -7.873], [-1.526, 6.212, -7.856], [0.003, 3.552, -7.846], [3.067, 5.334, -7.263], [4.612, 2.669, -7.257], [0.011, 5.331, -7.245], [1.541, 2.662, -7.242], [-1.542, 2.667, -5.356], [0.006, 5.331, -5.348], [0.0, 0.001, -5.353], [1.541, 2.664, -5.346], [1.54, 6.22, -4.72], [1.54, 0.886, -4.723], [3.078, 3.555, -4.724], [-0.001, 3.552, -4.725], [1.538, 6.217, -2.831], [1.538, 0.888, -2.831], [3.077, 3.553, -2.831], [0.0, 3.553, -2.831], [0.0, 7.105, -2.204], [0.0, 1.776, -2.204], [1.538, 4.441, -2.204], [-1.538, 4.441, -2.204], [0.0, 7.105, -0.317], [0.0, 1.776, -0.317], [1.538, 4.441, -0.317], [-1.538, 4.441, -0.317], [-1.538, 2.664, 0.307], [0.0, 5.329, 0.307], [0.0, 0.0, 0.307], [1.538, 2.664, 0.307], [-1.538, 2.664, 2.2], [0.0, 5.329, 2.2], [0.0, 0.0, 2.2], [1.538, 2.664, 2.2], [0.0, 7.105, 2.831], [0.0, 1.776, 2.831], [1.538, 4.441, 2.831], [-1.538, 4.441, 2.831], [-0.004, 7.104, 4.706], [0.005, 1.776, 4.724], [1.537, 4.442, 4.708], [-1.539, 4.435, 4.721], [1.521, 6.214, 5.337], [1.548, 0.879, 5.361], [3.074, 3.55, 5.335], [0.01, 3.561, 5.364], [3.076, 3.552, 7.212], [1.506, 6.213, 7.217], [-1.52, 6.198, 7.253], [0.014, 3.567, 7.26], [-1.546, 2.666, 7.761], [-0.011, 0.008, 7.818], [1.554, 2.646, 7.859], [0.001, 5.326, 7.994], [-1.715, 2.986, 9.563], [-2.919, 5.072, 9.664], [1.602, 2.575, 9.731], [0.026, 5.317, 10.05], [1.98, 4.35, 11.039], [-0.132, 3.131, 11.04], [3.266, 2.174, 11.263], [1.101, 0.931, 11.272], [-2.22, 3.856, 12.314], [0.071, 5.215, 12.44], [-0.889, 1.546, 12.818], [1.383, 2.941, 13.071], [0.486, 7.228, 13.841], [-1.88, 5.863, 13.842], [1.703, 5.073, 14.373], [-0.621, 3.732, 14.373], [-0.746, 1.303, 15.368], [1.519, 2.712, 15.506], [-2.551, 4.428, 15.847], [-0.278, 5.818, 15.931], [1.908, 4.748, 16.887], [-0.44, 3.396, 16.888], [3.131, 2.553, 17.43], [0.85, 1.237, 17.43], [-2.389, 4.132, 18.382], [-0.11, 5.548, 18.469], [-1.1, 1.922, 18.85], [1.168, 3.331, 18.946], [3.357, 2.24, 19.93], [0.996, 0.897, 19.92]]}, "structure_relaxed_in_r2scan": {"lattice_angstrom": [[4.615, 2.664, 0.0], [-3.077, 5.329, 0.0], [0.015, -1.174, 35.397]], "species": ["Ni", "Ni", "Nb", "Ni", "Nb", "Ni", "Ni", "Ni", "Ni", "Ni", "Si", "Si", "Si", "Si", "C", "C", "C", "C", "Si", "Si", "Si", "Si", "C", "C", "C", "C", "Si", "Si", "Si", "Si", "C", "C", "C", "C", "Si", "Si", "Si", "Si", "C", "C", "C", "C", "Si", "Si", "Si", "Si", "C", "C", "C", "C", "Si", "Si", "Si", "Si", "C", "C", "C", "C", "Si", "Si", "Si", "Si", "C", "C", "C", "C", "Si", "Si", "Si", "Si", "C", "C", "C", "C", "Si", "Si", "Si", "Si", "Ni", "Ni", "Ni", "Ni", "Nb", "Ni", "Ni", "Nb", "Ni", "Ni", "Ni", "Ni", "Nb", "Ni", "Ni", "Nb", "Ni", "Ni", "Ni", "Ni", "Nb", "Ni", "Ni", "Nb", "Ni", "Ni"], "cartesian_positions_angstrom": [[-0.78, 5.206, -14.992], [1.543, 6.556, -14.956], [-0.976, 2.783, -14.008], [1.355, 4.25, -13.917], [2.679, 1.892, -13.471], [0.385, 0.514, -13.452], [-0.594, 4.852, -12.501], [1.782, 6.159, -12.33], [0.714, 2.71, -12.204], [3.047, 3.914, -11.955], [3.015, 1.777, -10.542], [-1.538, 4.456, -10.438], [1.46, 4.486, -10.404], [0.01, 1.791, -10.293], [1.497, 6.262, -9.797], [3.041, 3.567, -9.789], [-0.027, 3.574, -9.701], [-1.545, 6.215, -9.741], [1.52, 6.245, -7.892], [3.058, 3.569, -7.888], [-1.538, 6.228, -7.865], [-0.007, 3.573, -7.835], [3.058, 5.346, -7.255], [4.602, 2.686, -7.255], [-0.001, 5.35, -7.232], [1.535, 2.678, -7.239], [-1.548, 2.673, -5.355], [-0.002, 5.341, -5.345], [-0.007, 0.01, -5.356], [1.537, 2.673, -5.348], [1.535, 6.228, -4.717], [1.532, 0.895, -4.718], [3.072, 3.561, -4.718], [-0.006, 3.558, -4.721], [1.538, 6.217, -2.831], [1.538, 0.888, -2.831], [3.077, 3.553, -2.831], [0.0, 3.553, -2.831], [0.0, 7.105, -2.204], [0.0, 1.776, -2.204], [1.538, 4.441, -2.204], [-1.538, 4.441, -2.204], [0.0, 7.105, -0.317], [0.0, 1.776, -0.317], [1.538, 4.441, -0.317], [-1.538, 4.441, -0.317], [-1.538, 2.664, 0.307], [0.0, 5.329, 0.307], [0.0, 0.0, 0.307], [1.538, 2.664, 0.307], [-1.538, 2.664, 2.2], [0.0, 5.329, 2.2], [0.0, 0.0, 2.2], [1.538, 2.664, 2.2], [0.0, 7.105, 2.831], [0.0, 1.776, 2.831], [1.538, 4.441, 2.831], [-1.538, 4.441, 2.831], [-0.006, 7.11, 4.707], [0.002, 1.779, 4.729], [1.536, 4.445, 4.71], [-1.538, 4.441, 4.724], [1.52, 6.22, 5.329], [1.548, 0.886, 5.358], [3.07, 3.556, 5.338], [0.011, 3.564, 5.364], [3.072, 3.568, 7.222], [1.509, 6.23, 7.206], [-1.52, 6.209, 7.253], [0.016, 3.571, 7.266], [-1.551, 2.687, 7.763], [-0.012, 0.025, 7.811], [1.558, 2.65, 7.875], [0.007, 5.336, 7.978], [-1.747, 3.032, 9.557], [-2.936, 5.081, 9.652], [1.615, 2.556, 9.742], [0.037, 5.304, 10.037], [2.002, 4.361, 11.034], [-0.148, 3.129, 11.025], [3.281, 2.186, 11.284], [1.101, 0.923, 11.272], [-2.207, 3.841, 12.39], [0.078, 5.211, 12.431], [-0.875, 1.536, 12.823], [1.368, 2.973, 13.074], [0.453, 7.23, 13.854], [-1.856, 5.894, 13.853], [1.705, 5.082, 14.398], [-0.627, 3.734, 14.401], [-0.737, 1.288, 15.373], [1.535, 2.684, 15.513], [-2.548, 4.426, 15.85], [-0.274, 5.813, 15.954], [1.91, 4.727, 16.891], [-0.42, 3.382, 16.893], [3.162, 2.538, 17.436], [0.849, 1.2, 17.437], [-2.363, 4.107, 18.376], [-0.088, 5.515, 18.482], [-1.078, 1.888, 18.845], [1.188, 3.29, 18.945], [3.37, 2.209, 19.937], [1.03, 0.866, 19.945]]}}], "notes_on_the_results": {"notes": ["the search could add or remove atoms at the chemical potentials given, as if from a reservoir, and the interface energy includes what that gained; had the two crystals been their only source, with pure elements left over, the same cells would give 2.06 J/m², or less if those elements reacted in turn"]}, "run_times": ["structure search with the learned potential PET-MAD, 5 runs (104 to 257 atoms): 638 to 874 s each on 16 vCPUs (AMD EPYC).", "r²SCAN relaxation in our DFT code, 4 runs (104 to 208 atoms): 154 to 417 s each on 16 vCPUs (AMD EPYC, Intel Xeon).", "r²SCAN single point in our DFT code (176 atoms): 1,182 s on 16 vCPUs (AMD EPYC).", "r²SCAN single point in our DFT code, 3 runs (104 to 208 atoms): 95 to 284 s each on 16 vCPUs (AMD EPYC, Intel Xeon)."]}